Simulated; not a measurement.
{"formula": "Rb2Ga2O(BO3)2", "space_group": "P2_1/c", "property": "refractive index and optical absorption", "method": {"name": "r²SCAN by independent particles, moved to HSE06's gap, without excitons, local fields, phonons or spin–orbit coupling", "program": "dft", "known_error": "In our tests on 54 crystals with direct gaps over 1.2 eV, it missed the refractive index measured below the gap by 3% on average, while Abbe numbers were about a quarter too high, and absorption near the edge was often only half the measured."}, "notes": ["The remaining notes are on the crystal's structure and ground state.", "The gap in r²SCAN is typically 20 to 30% too narrow, by our tests."], "values": {"refractive_index_at_long_wavelengths": 1.58, "electronic_permittivity": 2.51, "refractive_index_at_589_nm": 1.6, "refractive_index_at_589_nm_by_polarisation": {"along b": 1.59, "along c": 1.59, "perpendicular to the bc plane": 1.61}, "birefringence_at_long_wavelengths": 0.016, "birefringence_at_589_nm": 0.016, "abbe_number": 62, "onset_of_direct_absorption_at_1_per_μm_eV": 6.12, "onset_above_band_gap_eV": 0.5, "onset_of_direct_absorption_at_10_per_μm_eV": 7.06, "direct_absorption_at_589_nm_per_μm": 0, "efficiency_of_an_ideal_solar_cell_0.5_μm_thick_by_direct_absorption_percent": 0.0}, "structure": {"cell": {"a": 8.743, "b": 7.805, "c": 11.949, "beta": 104.01}, "sites": [["Rb", "4e", 0.0316, 0.1262, 0.1261], ["Rb", "4e", 0.4414, 0.6213, 0.8472], ["Ga", "4e", 0.186, 0.5659, 0.1339], ["Ga", "4e", 0.3464, 0.1206, 0.8875], ["B", "4e", 0.1545, 0.0937, 0.4131], ["B", "4e", 0.3137, 0.6322, 0.5615], ["O", "4e", 0.0178, 0.0041, 0.3674], ["O", "4e", 0.1878, 0.7053, 0.5947], ["O", "4e", 0.2116, 0.1994, 0.3408], ["O", "4e", 0.2422, 0.0705, 0.5239], ["O", "4e", 0.2881, 0.027, 0.0122], ["O", "4e", 0.3247, 0.5352, 0.2722], ["O", "4e", 0.4549, 0.7177, 0.58]], "relaxed_in": "r²SCAN", "starting_structure": "a measured one from the Crystallography Open Database"}, "ground_state": {"method": "r²SCAN", "program": "dft", "energy_above_hull_meV_per_atom": 0, "magnetic_order": "none"}, "notes_on_the_results": {"notes": ["Every transition is moved up by 1.17 eV, which makes the least direct gap 5.62 eV, as in HSE06. That is also its band gap.", "The transition across r²SCAN's least direct gap, at Γ, is forbidden or nearly so: its Kane energy 2|p|²/m is under 0.01 eV. The first transition at that point whose mean Kane energy is 1 eV or more lies 0.87 eV higher.", "Direct absorption that is under 1 per μm, but can still matter in a thick piece, begins at the least direct gap of 5.62 eV.", "Some polarisation reaches 1 per μm at 6.03 eV, and at 6.23 eV all of them do, a spread of 0.20 eV. The first polarisation lies along b and the last at 41° from c, 90° apart.", "Up to 13 eV, the mean ε₂, smoothed by 0.1 eV, has a peak of 2.4 at 9.9 eV.", "The onsets share the error of HSE06's gap. In our tests on crystals other than halides to which it gave 4 to 6 eV, HSE06 missed 14 measured band gaps by 0.4 eV on average, nearly always too narrow, and 28 edges of absorption by as much, either way."]}, "run_times": {"this_property": ["HSE06 single point with band energies (52 atoms, 8 k-points, bands at 4 k-points): 39 s on 32 vCPUs (AMD EPYC).", "r²SCAN single point with independent-particle optics (52 atoms, 24 k-points, 348 bands, k·p interpolation between the k-points): 77 s on 16 vCPUs (AMD EPYC).", "r²SCAN single point with independent-particle optics (52 atoms, 24 k-points, 1 k-point for the optics, 92 empty bands): 28 s on 16 vCPUs (AMD EPYC).", "Together these used 49 vCPU-minutes."]}}